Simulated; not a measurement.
{"step": "H in the O vacancy → the vacancy + H on a nearby anion, in a cell of charge +1", "site": "a vacancy of O", "place": "0.1 Å into the amorphous Al₂O₃ from interface 1, amorphous ZrO₂ under amorphous Al₂O₃", "stack": "amorphous ZrO₂ on amorphous Al₂O₃", "series": ["the reactions of one O vacancy (at O221, a vacancy of O) in a stack of amorphous ZrO₂ on amorphous Al₂O₃, by the reagent", "the step H in the O vacancy → the vacancy + H on a nearby anion, in a cell of charge +1, at the O vacancy of amorphous ZrO₂ in a stack of amorphous ZrO₂ on amorphous Al₂O₃, by its depth at interface 1, amorphous ZrO₂ under amorphous Al₂O₃", "H in the O vacancy → the vacancy + H on a nearby anion, in a cell of charge +1, at the vacancy that O221 leaves in a stack of amorphous HfO₂ on amorphous Al₂O₃, and in stacks made from the same glass, by the share of Zr among Hf and Zr"], "model": "The clean cell has 250 atoms and is 11.0 × 11.0 Å in the plane. It repeats 12 Å of amorphous ZrO₂ and 11 Å of amorphous Al₂O₃, with no vacuum. The periodic stack has 12 Å of amorphous ZrO₂ and 11 Å of amorphous Al₂O₃, with two abrupt interfaces and no hydrogen. Both glasses were melted and quenched together, with walls to keep their cations from mixing, on the learned potential NEP89, and then annealed on the learned potential PET-MAD, while a restraint kept the layers from polarising along the normal. This one was chosen from 8 that r²SCAN relaxed, by their energies, gaps, built-in fields and odd coordinations. It was made with Hf, of which Zr then replaced all. r²SCAN aged it by keeping whichever of 294 local disturbances lowered it, and relaxed its atoms and its period at a fixed area. The glass rearranged a little on that replacement, with atoms moving by up to 1.3 Å. It is one model of many possible local structures.", "method": "Plane-wave PAW DFT in our DFT code, with waves that fade out about a cutoff of 510 eV and end at 561, the one k-point (¼, ¼, ¼) and 0.01 eV of Gaussian smearing. A model of springs sketched routes for this step, with its possible partners and the sides from which they meet. A learned potential followed those, and proposed 4 routes. The meta-GGA r²SCAN took a single point at each one's top, and relaxed the ends of the lowest 3, with all atoms free in a fixed lattice. It ran a climbing-image nudged elastic band of five inner images on 1 of them. The screened hybrid HSE06 then relaxed that route's ends and band again. The values in the double range-separated hybrid HISS are single points on HSE06's structures. A charge's periodic images are removed by this study's own solution of Komsa and Pasquarello's model for layered dielectrics. A band edge is the bulk's in the same functional, lined up by the potential in its layer. Every functional's start, top and end were solved with a search for lower electronic states. This is one step at one site of one model, and another mechanism can be lower. The energies have no vibrations, tunnelling or temperature.", "known_errors": "Against 10 measured activation energies of H₂'s reaction with dangling bonds and of the H's loss, with zero-point terms, HSE06 was 0.35 eV off on average (16% of their size). That missed our marks, but beat predicting no change between like cases. The others' mean misses were: HISS 0.36 eV (17%), r²SCAN 0.39 eV (18%). At the Si and Ge of a channel, its barriers counted from H₂ in the gas were on average 0.33 eV too low (21%), and its energies to free an H atom 0.48 eV too high (18%). Some of the measured barriers count from H₂ dissolved in the oxide, which could move that first error by 0.1 eV (6%) either way. Those are all in Si, SiGe, SiC or SiO₂, and no other material's, passivant's or step's energy was checked. In 162 cases drawn at random, a wider search from another seed found a top over 0.1 eV lower in r²SCAN for 11, by up to 1.05 eV (65% of its barrier). In 124 cases, VASP's r²SCAN barrier on the same structures differed by 0.01 eV on average (0.9%).", "notes": ["The two paths differ in whether Zr15–H251 changes, so some of the functionals' spread may come from that."], "conventions": "The reaction energy is the end's less the start's. Each is this route's own local minimum, with the reactants or the products side by side, and their lowest form can lie well under it. Atoms keep their numbers in the clean stack, but for added ones and the site's own H, which follow those, and z runs across the layers. Each near atom is given in one periodic image, so a bond may cross the cell's edge. An IAO charge is an atom's charge in our DFT code's intrinsic atomic orbitals. This thin cell's gap is wider than the bulk's, so it can hold a carrier on atoms that it would leave in a thick layer.", "bonds_in_HSE06": {"broken": ["Zr2–H251", "O116–Al123", "Al123–H251"], "formed": ["O116–H251"]}, "barrier_eV": {"HSE06": 2.1, "HISS": 2.3, "r²SCAN": 2.24}, "reverse_barrier_eV": {"HSE06": 0.12, "HISS": 0.17, "r²SCAN": 0.06}, "reaction_energy_eV": {"HSE06": 1.98, "HISS": 2.13, "r²SCAN": 2.18}, "agreement_of_the_functionals": {"spread_of_the_barrier": "0.20 eV, or 10% of HSE06's barrier", "all_give_the_reaction_energy_one_sign": true}, "paths": {"HSE06": {"distance_along_it_angstrom": [0.0, 0.52, 1.02, 1.51, 2.08, 2.35, 2.61], "uncorrected_energy_eV": [0.0, 0.05, 0.28, 0.99, 2.09, 1.99, 1.96], "lengths_angstrom": {"Zr2–H251": [2.28, 2.22, 2.19, 2.38, 2.72, 2.9, 3.02], "O116–Al123": [2.0, 2.13, 2.4, 2.52, 2.51, 2.55, 2.6], "O116–H251": [2.47, 2.43, 2.27, 1.84, 1.2, 1.03, 1.0], "Al123–H251": [1.73, 1.7, 1.68, 1.71, 1.92, 2.09, 2.18]}}, "r²SCAN": {"distance_along_it_angstrom": [0.0, 0.43, 0.78, 1.23, 1.64, 2.04, 2.5], "uncorrected_energy_eV": [0.0, 0.05, 0.19, 0.67, 1.58, 2.23, 2.15], "lengths_angstrom": {"Zr2–H251": [2.3, 2.25, 2.24, 2.36, 2.59, 2.84, 3.09], "Zr15–H251": [2.47, 2.61, 2.82, 3.2, 3.54, 3.86, 4.08], "O116–Al123": [1.97, 2.05, 2.24, 2.42, 2.47, 2.47, 2.55], "O116–H251": [2.5, 2.46, 2.36, 2.06, 1.65, 1.18, 1.01], "Al123–H251": [1.76, 1.73, 1.7, 1.7, 1.76, 1.93, 2.16]}}}, "hydrogen's_vibrations_in_r²SCAN": {"moving_atoms_with_all_others_held": ["H251"], "harmonic_modes_per_cm": {"start": [844, 978, 1282], "top": ["927i", 939, 1396], "end": [746, 1090, 2691]}, "zero_point_energy_to_add_eV": {"barrier": {"H": -0.048, "D": -0.034}, "reverse_barrier": {"H": -0.136, "D": -0.096}, "reaction_energy": {"H": 0.088, "D": 0.062}}}, "rates": {"about": "Estimates as (kT/h) exp(−barrier/kT), with any zero-point term above, and with no entropy or tunnelling. They are for atoms that already lie as at that end, so the supply of a reactant isn't in them. A barrier under 0.15 eV has none, nor has a path with no top between its ends, or an end that is held or that lies over a dip. The isotope ratio is from the harmonic partition functions of the modes above. An error of 0.1 eV is a factor of 18 at 125 °C, and of 6 at 400 °C.", "forward at 125 °C": {"log10_per_second": {"HSE06": -13.1, "HISS": -15.6, "r²SCAN": -14.8}, "spread_in_decades": 2.5, "rate_over_that_with_D_for_every_moving_H": 1.6}, "forward at 400 °C": {"log10_per_second": {"HSE06": -2.2, "HISS": -3.7, "r²SCAN": -3.3}, "spread_in_decades": 1.5, "rate_over_that_with_D_for_every_moving_H": 1.5}}, "electrons_in_HSE06": {"gap of amorphous ZrO₂, eV": 5.06, "start": {"iao_charges": {"H251": -0.3, "Al123": 1.15, "Zr15": 1.59, "Zr2": 1.58, "O116": -0.91}}, "top": {"iao_charges": {"H251": 0.17, "Al123": 0.83, "Zr15": 1.56, "Zr2": 1.49, "O116": -0.85}, "localised orbitals over the valence edge of amorphous ZrO₂": [{"eV": 2.56, "spin": "both", "filling": 1.0, "largest_shares": {"H251": 0.3, "Al123": 0.16, "O116": 0.12, "Zr2": 0.1}}]}, "end": {"iao_charges": {"H251": 0.33, "Al123": 0.7, "Zr15": 1.55, "Zr2": 1.46, "O116": -0.79}, "localised orbitals over the valence edge of amorphous ZrO₂": [{"eV": 2.74, "spin": "both", "filling": 1.0, "largest_shares": {"Al123": 0.25, "H251": 0.19, "Zr2": 0.13, "Zr15": 0.06}}]}}, "ends_in_HSE06": {"start": [{"atom": "H251", "bonds_angstrom": {"Al123": 1.73, "Zr2": 2.276}, "bond_angles_degrees": [110.3]}, {"atom": "Al123", "bonds_angstrom": {"H251": 1.73, "O188": 1.794, "O100": 1.82, "O201": 1.938, "O116": 2.004}}, {"atom": "Zr15", "bonds_angstrom": {"O179": 1.94, "O50": 2.014, "O44": 2.061, "O103": 2.107, "O226": 2.156}}, {"atom": "Zr2", "bonds_angstrom": {"O48": 1.964, "O226": 2.029, "O210": 2.077, "O247": 2.112, "O50": 2.196, "H251": 2.276}}, {"atom": "O116", "bonds_angstrom": {"Al140": 1.74, "Al152": 1.828, "Al123": 2.004}, "bond_angles_degrees": [91.3, 111.6, 155.4]}], "end": [{"atom": "H251", "bonds_angstrom": {"O116": 1.0}}, {"atom": "Al123", "bonds_angstrom": {"O201": 1.824, "O188": 1.833, "O100": 1.859, "Zr2": 3.182}, "bond_angles_degrees": [73.4, 100.4, 101.5, 104.8, 109.2, 149.9]}, {"atom": "Zr15", "bonds_angstrom": {"O179": 1.959, "O50": 2.013, "O44": 2.053, "O103": 2.118, "O226": 2.152}}, {"atom": "Zr2", "bonds_angstrom": {"O226": 2.015, "O48": 2.027, "O210": 2.081, "O247": 2.159, "O50": 2.175, "Al123": 3.182}}, {"atom": "O116", "bonds_angstrom": {"H251": 1.0, "Al140": 1.764, "Al152": 1.894}, "bond_angles_degrees": [110.7, 115.9, 120.8]}]}, "near_atoms_in_HSE06_angstrom": {"start": {"H251": [-0.8, 0.07, -1.12], "O116": [0.3, 0.06, 1.09], "Al123": [-1.39, 0.81, 0.33], "Al152": [0.85, 1.72, 1.6], "O100": [-0.47, 2.37, 0.47], "O247": [2.1, 0.74, -1.31], "Al140": [1.33, -1.19, 1.74], "O188": [-2.13, 0.0, 1.75], "Zr2": [0.43, 1.56, -2.32], "O228": [2.56, -1.18, 0.49], "Al131": [2.47, -0.99, -1.26], "Al159": [-2.54, -1.75, 1.29], "O191": [2.72, 1.52, 1.33], "O82": [1.52, -1.81, -2.43], "O245": [-3.29, -0.98, -0.34], "O50": [-1.7, 1.47, -2.82], "O119": [0.27, 1.56, 3.27], "O201": [-2.94, 1.68, -0.44], "O226": [0.16, 0.19, -3.79], "Zr15": [-1.84, -0.47, -3.34], "O78": [1.14, -2.98, 1.98], "Al149": [-1.87, 0.4, 3.48], "O63": [1.76, -0.94, 3.5], "Al158": [-4.27, 0.48, -0.68]}, "top, those over 0.1 Å from the start": {"H251": [0.0, 0.0, 0.0], "O116": [0.46, -0.02, 1.11], "Al123": [-1.66, 0.95, 0.17], "O100": [-0.61, 2.39, 0.63], "Al140": [1.44, -1.29, 1.8], "Zr2": [0.37, 1.48, -2.25], "O50": [-1.75, 1.38, -2.67], "O119": [0.22, 1.47, 3.27], "O201": [-3.15, 1.78, -0.46], "O78": [1.19, -3.07, 2.05], "Al149": [-1.78, 0.45, 3.44], "Al158": [-4.36, 0.5, -0.74]}, "end, those over 0.1 Å from the start": {"H251": [0.23, -0.16, 0.23], "O116": [0.48, -0.07, 1.19], "Al123": [-1.65, 0.93, 0.11], "O100": [-0.6, 2.37, 0.63], "Al140": [1.51, -1.35, 1.84], "O188": [-2.05, 0.05, 1.67], "O119": [0.22, 1.46, 3.27], "O201": [-3.15, 1.78, -0.5], "O78": [1.21, -3.11, 2.08], "Al149": [-1.77, 0.45, 3.42], "Al158": [-4.38, 0.5, -0.74]}}, "other_routes_in_r²SCAN": ["Its end relaxed to the start's bonds, or most of the way."], "run_times": ["r²SCAN relaxation in our DFT code (250 atoms): 46 s on 16 vCPUs (AMD EPYC).", "r²SCAN single point with a search for lower states in our DFT code, 4 runs (250 atoms): 138 to 516 s each on 16 vCPUs (AMD EPYC, Intel Xeon).", "sketches of the reaction's routes from a model of springs: 4 s on 2 vCPUs (AMD EPYC).", "searches for saddles and their ends with a learned potential, and not DFT (250 atoms): 25 s on one shared H100.", "r²SCAN single point in our DFT code, 4 runs (250 atoms): 34 to 55 s each on 16 vCPUs (AMD EPYC, Intel Xeon).", "r²SCAN relaxation of a reaction's end in our DFT code, 6 runs (250 atoms): 78 to 289 s each on 16 vCPUs (AMD EPYC, Intel Xeon).", "r²SCAN elastic band in our DFT code (250 atoms): 516 s on 16 vCPUs (AMD EPYC).", "HSE06 relaxation in our DFT code (250 atoms): 357 s on 16 vCPUs (AMD EPYC).", "HSE06 single point with a search for lower states in our DFT code, 4 runs (250 atoms): 613 to 1,816 s each on 32 vCPUs (AMD EPYC, AMD EPYC 9755).", "HSE06 relaxation of a reaction's end in our DFT code, 2 runs (250 atoms): 348 to 1,328 s each on 16 vCPUs (AMD EPYC, Intel Xeon).", "HSE06 elastic band in our DFT code (250 atoms): 1,549 s on 32 vCPUs (AMD EPYC).", "HISS single point with a search for lower states in our DFT code, 4 runs (250 atoms): 638 to 2,156 s each on 32 vCPUs (AMD EPYC, AMD EPYC 9755).", "r²SCAN displacements of hydrogen in our DFT code, 3 runs (250 atoms): 188 to 517 s each on 16 vCPUs (AMD EPYC, Intel Xeon)."]}